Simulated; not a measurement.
{"formula": "KIrTeO6", "space_group": "Imma", "property": "Bader charges", "method": {"name": "r²SCAN, with Bader's analysis of the density", "program": "our DFT code", "known_error": "In our tests on over 100 crystals, our DFT code's and VASP's mean charges of an element differed by 0.01 e in the median, and by about 0.3 e at most, in perchlorates, where our DFT code's match a calculation with all the electrons."}, "notes": ["Sites are numbered by element in the order of the structure's list, and are given only where an element's atoms differ by 0.05 e or more.", "A Bader charge is not an oxidation state: in a salt it's usually smaller, and in an alloy it also counts how the atoms share the space.", "Our own script averages the atoms' charges, and gives any maximum of the density on a bond between two like atoms of a non-metal or metalloid to those atoms.", "The values leave out spin–orbit coupling.", "The remaining notes are on the crystal's structure and ground state.", "The magnetic orders were compared without spin–orbit coupling, which is strong on Ir, and can change which is lowest.", "r²SCAN can choose the wrong magnetic order, or give one to a crystal that really has none."], "caution": "The crystal's structure or ground state is in some doubt; see the notes after the results.", "structure": {"cell": {"a": 7.024, "b": 7.219, "c": 10.05}, "sites": [["K", "4e", 0, 0.25, 0.6255], ["Ir", "4c", 0.25, 0.25, 0.25], ["Te", "4a", 0, 0, 0], ["O", "4e", 0, 0.25, 0.3217], ["O", "4e", 0, 0.25, 0.9291], ["O", "16j", 0.2009, 0.0462, 0.1249]], "relaxed_in": "r²SCAN", "starting_structure": "a calculated one from the Alexandria database"}, "values": {"mean_charges_e": {"K": 0.92, "Ir": 2.16, "Te": 3.44, "O": -1.08}, "charges_of_unlike_sites_e": {"O1": -0.88, "O2": -1.24, "O3": -1.1}, "mean_basin_volumes_Å3": {"K": 22.4, "Ir": 11.2, "Te": 8.6, "O": 14.1}}, "ground_state": {"method": "r²SCAN", "program": "our DFT code", "energy_above_hull_meV_per_atom": 6, "magnetic_order": "antiferromagnetic"}, "notes_on_the_results": {"notes": ["The remaining notes are on the crystal's structure and ground state.", "The ground state's band edges weren't searched for again with spin–orbit coupling, so its gap with that may be too wide.", "Without a U, the gap in r²SCAN of a compound with moments on an open d shell can be several times too narrow.", "By the formula's charges, its Ir has four 5d electrons, and in an octahedron spin–orbit coupling usually leaves such an ion with no moment (J = 0). So the real crystal may well have no moments on Ir, and no order of them. In our tests K₂OsBr₆ and Ba₂YIrO₆ kept their moments even with the coupling, though both are really non-magnetic (Warzanowski et al., doi:10.1103/PhysRevB.108.125120, 2023; and Hammerath et al., arXiv:1707.06027, 2017)."]}, "run_times": {"this_property": ["Our DFT code, r²SCAN single point with Bader charges (36 atoms, 72 k-points, spin-polarised): 71 s on 16 vCPUs (Intel Xeon)."]}}